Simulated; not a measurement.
{"material": "YGa on diamond(110)", "family": "contacts to diamond", "design": {"semiconductor": "diamond", "face": "(110)", "contact": "YGa", "termination": null}, "name": "YGa on diamond(110)", "semiconductor": "diamond", "semiconductor_face": "(110)", "contact": "YGa", "contact_structure": "relaxed from COD 2310244", "contact_space_group": "Cmcm", "spin": "none, so any magnetic order is left out", "terminating_element": null, "segregated_element": null, "method": "Periodic cells of alternating semiconductor and contact, each with two interfaces and its own orientation of the contact, which takes the strain. The learned potential PET-MAD chose each cell's endings and arrangement. Our DFT code then relaxed all but the semiconductor's middle in r²SCAN (PAW, 480 eV). A barrier joins r²SCAN's Fermi level to the bulk's HSE06 band edges through the electrostatic potential in that middle, with spin–orbit coupling in the valence edge. It and the interface energy are means of the cell's two interfaces. The interface energy is against the bulk semiconductor and the strained contact, whose strain energy is the learned potential's, at the chemical potentials given, which are in the middle of any range that is left free, and against the pure element for any added atoms. That with no reservoir has each cell at the potentials that favour it least, of those that the two crystals allow. A relaxation has settled once its forces are under 0.12 eV/Å and the next step promises under 0.03 eV, or once they are under 0.35 eV/Å and two steps have gained under 0.03 eV.", "check_against_measurements": {"summary": "This method failed its comparison with measurements on such contacts. Against published hole barriers of 38 contacts on bare or terminated diamond, it was 0.62 eV off (root mean square), and 0.31 eV too high on average. The difference between two contacts or terminations was 0.66 eV off, which ties with the 0.67 eV of predicting none. Compounds and interface energies are unchecked. That comparison came before terminated faces were made to keep their order, and a rerun of most of those cases was no better. The calculated gap is 5.30 eV, against a measured 5.47 (as quoted by Baumann and Nemanich, Journal of Applied Physics 83, 2072, 1998). So these values are this method's, and aren't known to be a real contact's.", "properties": {}}, "notes": ["with one cell, the barrier is that of the arrangement found, and another search could give a different one", "every interface is clean and at 0 K; the search lets the outer 3 to 4 Å of each crystal mix, which for a reactive metal can take up most or all of the contact, as that may be only 11 Å thick", "the search is short and can miss the lowest arrangement, and the barriers have no image lowering or band bending", "the k-mesh is shifted to leave out the zone's centre, so states at a band's very edge aren't sampled; a negative barrier means that the Fermi level lies in the band, and its size is rough", "VASP supplied the band edges' small steps from the k-mesh to the true extrema, and the spin–orbit shift"], "electron_barrier_eV": 4.44, "hole_barrier_eV": 0.86, "hse06_band_gap_eV": 5.3, "interface_energy_J_per_m2": 3.38, "interface_energy_with_no_reservoir_J_per_m2": 3.38, "values_are": "means over the cells", "cells_without_a_result": 0, "barrier_standard_error_eV": 0.14, "barrier_standard_error_is": "from the 0.14 eV by which such a contact's cells usually scatter", "chemical_potentials_against_the_elements_eV": {"C": 0.0, "Y": -0.78, "Ga": -0.78}, "cells": [{"contact_face": "(010)", "contact_strains_percent": [1.1, 0.4], "area_angstrom2": 53.8, "formula": "C144Ga18Y18", "electron_barrier_eV": 4.44, "hole_barrier_eV": 0.86, "interface_energy_J_per_m2": 3.38, "k_mesh": [6, 2, 1], "largest_force_eV_per_angstrom": 0.263, "relaxation_settled": true, "thickest_mixed_layer_angstrom": 0.0, "contact_atoms": 36, "contact_atoms_over_3.6_angstrom_from_the_semiconductors": 24, "structure_from_the_learned_potential": {"lattice_angstrom": [[2.518, 3.561, 0.0], [-10.071, 7.121, 0.0], [-2.793, -0.147, 31.361]], "species": ["Y", "Y", "Y", "Y", "Y", "Y", "Ga", "Ga", "Ga", "C", "C", "C", "C", "C", "C", "C", "C", "C", "C", "C", "C", "C", "C", "C", "C", "C", "C", "C", "C", "C", "C", "C", "C", "C", "C", "C", "C", "C", "C", "C", "C", "C", "C", "C", "C", "C", "C", "C", "C", "C", "C", "C", "C", "C", "C", "C", "C", "C", "C", "C", "C", "C", "C", "C", "C", "C", "C", "C", "C", "C", "C", "C", "C", "C", "C", "C", "C", "C", "C", "C", "C", "C", "C", "C", "C", "C", "C", "C", "C", "C", "C", "C", "C", "C", "C", "C", "C", "C", "C", "C", "C", "C", "C", "C", "C", "C", "C", "C", "C", "C", "C", "C", "C", "C", "C", "C", "C", "C", "C", "C", "C", "C", "C", "C", "C", "C", "C", "C", "C", "C", "C", "C", "C", "C", "C", "C", "C", "C", "C", "C", "C", "C", "C", "C", "C", "C", "C", "C", "C", "C", "C", "C", "C", "Ga", "Ga", "Ga", "Y", "Y", "Y", "Y", "Y", "Y", "Ga", "Ga", "Ga", "Ga", "Ga", "Ga", "Y", "Y", "Y", "Y", "Y", "Y", "Ga", "Ga", "Ga", "Ga", "Ga", "Ga"], "cartesian_positions_angstrom": [[-1.756, 5.85, -11.589], [-5.095, 8.199, -11.479], [1.6, 3.508, -11.461], [-4.776, 5.115, -9.059], [-1.326, 3.058, -9.031], [-7.948, 7.806, -8.775], [-1.695, 5.912, -8.774], [1.418, 3.778, -8.351], [-4.996, 7.887, -8.336], [-6.271, 8.954, -6.967], [-7.576, 9.734, -6.952], [-6.312, 5.413, -6.932], [-1.253, 1.798, -6.929], [-5.021, 6.224, -6.916], [0.032, 2.626, -6.91], [-2.524, 2.611, -6.898], [-3.773, 5.383, -6.894], [-7.553, 6.289, -6.903], [-2.514, 6.184, -6.889], [-1.257, 5.345, -6.884], [-8.815, 8.873, -6.865], [-5.035, 3.598, -5.696], [-3.777, 4.448, -5.691], [-2.517, 3.563, -5.692], [-6.293, 4.471, -5.682], [-1.26, 4.416, -5.686], [0.001, 3.554, -5.676], [-5.037, 7.148, -5.672], [-10.071, 7.123, -5.674], [-6.294, 8.024, -5.678], [1.26, 4.439, -5.668], [-7.551, 7.138, -5.654], [-8.812, 7.996, -5.646], [-2.524, 6.238, -4.42], [-2.53, 2.666, -4.416], [-1.27, 5.336, -4.417], [-6.288, 5.352, -4.408], [-5.029, 6.243, -4.41], [-1.263, 1.781, -4.411], [-3.776, 5.336, -4.413], [-6.291, 8.909, -4.412], [-7.548, 6.239, -4.402], [-7.554, 9.791, -4.415], [0.002, 2.665, -4.403], [1.26, 1.772, -4.397], [-7.553, 7.121, -3.147], [-6.294, 8.011, -3.147], [-2.518, 7.121, -3.147], [-3.777, 4.451, -3.147], [-5.036, 7.121, -3.147], [-3.777, 8.011, -3.147], [-2.518, 3.561, -3.147], [-1.259, 4.451, -3.147], [-7.553, 10.682, -3.147], [-8.812, 8.011, -3.147], [0.0, 3.561, -3.147], [-1.259, 0.89, -3.147], [-6.294, 8.902, -1.888], [-7.553, 6.231, -1.888], [-3.777, 5.341, -1.888], [-2.518, 6.231, -1.888], [-6.294, 5.341, -1.888], [-5.036, 6.231, -1.888], [-1.259, 5.341, -1.888], [-2.518, 2.67, -1.888], [-8.812, 8.902, -1.888], [-7.553, 9.792, -1.888], [-1.259, 1.78, -1.888], [0.0, 2.67, -1.888], [-7.553, 7.121, -0.629], [-6.294, 8.011, -0.629], [-2.518, 7.121, -0.629], [-3.777, 4.451, -0.629], [-5.036, 7.121, -0.629], [-3.777, 8.011, -0.629], [-2.518, 3.561, -0.629], [-1.259, 4.451, -0.629], [-7.553, 10.682, -0.629], [-8.812, 8.011, -0.629], [0.0, 3.561, -0.629], [1.259, 4.451, -0.629], [-6.294, 8.902, 0.629], [-7.553, 6.231, 0.629], [-3.777, 5.341, 0.629], [-2.518, 6.231, 0.629], [-6.294, 5.341, 0.629], [-5.036, 6.231, 0.629], [-1.259, 5.341, 0.629], [-2.518, 2.67, 0.629], [-8.812, 8.902, 0.629], [-7.553, 9.792, 0.629], [-1.259, 1.78, 0.629], [0.0, 2.67, 0.629], [-7.553, 7.121, 1.888], [-6.294, 8.011, 1.888], [-2.518, 7.121, 1.888], [-3.777, 4.451, 1.888], [-5.036, 7.121, 1.888], [-3.777, 8.011, 1.888], [-2.518, 3.561, 1.888], [-1.259, 4.451, 1.888], [-7.553, 10.682, 1.888], [-8.812, 8.011, 1.888], [0.0, 3.561, 1.888], [1.259, 4.451, 1.888], [-6.294, 8.902, 3.147], [-7.553, 6.231, 3.147], [-3.777, 5.341, 3.147], [-2.518, 6.231, 3.147], [-6.294, 5.341, 3.147], [-5.036, 6.231, 3.147], [-1.259, 5.341, 3.147], [-2.518, 2.67, 3.147], [-8.812, 8.902, 3.147], [-7.553, 9.792, 3.147], [-1.259, 1.78, 3.147], [0.0, 2.67, 3.147], [-3.771, 4.462, 4.386], [-2.519, 3.567, 4.406], [-5.038, 7.114, 4.402], [-1.265, 4.457, 4.412], [-7.55, 7.116, 4.409], [-3.779, 8.005, 4.411], [-5.033, 3.57, 4.407], [-8.805, 8.014, 4.411], [0.001, 3.578, 4.414], [-6.296, 8.003, 4.406], [-10.07, 7.131, 4.416], [-1.255, 0.906, 4.415], [-3.772, 5.354, 5.638], [-5.037, 6.207, 5.649], [-2.519, 6.237, 5.669], [-1.264, 5.358, 5.666], [-7.547, 6.202, 5.657], [-2.524, 2.671, 5.67], [-6.295, 5.333, 5.66], [0.007, 2.679, 5.687], [-6.291, 8.888, 5.674], [-7.55, 9.765, 5.694], [-8.807, 8.909, 5.689], [-1.255, 1.833, 5.674], [-3.766, 4.479, 6.859], [1.258, 4.456, 6.866], [-0.002, 0.063, 6.879], [-8.805, 7.965, 6.882], [-5.03, 7.066, 6.887], [0.012, 3.628, 6.893], [-7.563, 7.125, 6.899], [-1.265, 4.426, 6.914], [-2.546, 3.602, 6.898], [-6.274, 7.934, 6.912], [-5.012, 3.631, 6.943], [-3.799, 7.966, 6.944], [-7.586, 5.476, 8.331], [-1.409, 6.017, 8.344], [1.69, 3.889, 8.766], [-4.637, 5.549, 8.771], [-1.192, 3.18, 9.033], [-7.815, 8.242, 9.047], [-1.591, 6.267, 11.466], [-4.967, 8.697, 11.473], [1.76, 3.925, 11.585], [-1.184, 3.321, 12.186], [-4.534, 5.701, 12.099], [-7.892, 8.082, 12.194], [0.496, 2.146, 13.826], [-2.869, 4.517, 13.741], [-6.206, 6.884, 13.741], [0.063, 5.118, 14.501], [-3.279, 7.482, 14.439], [-6.62, 9.854, 14.501], [0.491, 2.147, 16.919], [-2.848, 4.508, 16.859], [-6.238, 6.894, 16.852], [0.081, 5.109, 17.616], [-3.281, 7.479, 17.526], [-6.652, 9.865, 17.607], [1.75, 3.927, 19.253], [-1.605, 6.303, 19.173], [-4.967, 8.66, 19.149]]}, "structure_relaxed_in_r2scan": {"lattice_angstrom": [[2.518, 3.561, 0.0], [-10.071, 7.121, 0.0], [-2.707, -0.083, 31.385]], "species": ["Y", "Y", "Y", "Y", "Y", "Y", "Ga", "Ga", "Ga", "C", "C", "C", "C", "C", "C", "C", "C", "C", "C", "C", "C", "C", "C", "C", "C", "C", "C", "C", "C", "C", "C", "C", "C", "C", "C", "C", "C", "C", "C", "C", "C", "C", "C", "C", "C", "C", "C", "C", "C", "C", "C", "C", "C", "C", "C", "C", "C", "C", "C", "C", "C", "C", "C", "C", "C", "C", "C", "C", "C", "C", "C", "C", "C", "C", "C", "C", "C", "C", "C", "C", "C", "C", "C", "C", "C", "C", "C", "C", "C", "C", "C", "C", "C", "C", "C", "C", "C", "C", "C", "C", "C", "C", "C", "C", "C", "C", "C", "C", "C", "C", "C", "C", "C", "C", "C", "C", "C", "C", "C", "C", "C", "C", "C", "C", "C", "C", "C", "C", "C", "C", "C", "C", "C", "C", "C", "C", "C", "C", "C", "C", "C", "C", "C", "C", "C", "C", "C", "C", "C", "C", "C", "C", "C", "Ga", "Ga", "Ga", "Y", "Y", "Y", "Y", "Y", "Y", "Ga", "Ga", "Ga", "Ga", "Ga", "Ga", "Y", "Y", "Y", "Y", "Y", "Y", "Ga", "Ga", "Ga", "Ga", "Ga", "Ga"], "cartesian_positions_angstrom": [[-1.8, 5.818, -11.59], [-5.137, 8.166, -11.457], [1.527, 3.484, -11.445], [-4.792, 5.06, -9.034], [-1.362, 3.028, -9.035], [-8.046, 7.674, -8.771], [-1.768, 5.844, -8.776], [1.384, 3.761, -8.341], [-5.038, 7.864, -8.335], [-6.281, 8.954, -6.918], [-7.572, 9.733, -6.917], [-6.328, 5.396, -6.921], [-1.253, 1.802, -6.933], [-5.037, 6.22, -6.916], [0.036, 2.632, -6.919], [-2.531, 2.61, -6.89], [-3.772, 5.394, -6.886], [-7.561, 6.254, -6.866], [-2.517, 6.186, -6.867], [-1.265, 5.364, -6.862], [-8.814, 8.892, -6.856], [-5.031, 3.592, -5.687], [-3.777, 4.451, -5.691], [-2.522, 3.556, -5.691], [-6.295, 4.453, -5.683], [-1.265, 4.414, -5.683], [0.002, 3.558, -5.68], [-5.042, 7.137, -5.67], [-10.061, 7.122, -5.663], [-6.299, 8.013, -5.668], [1.267, 4.437, -5.673], [-7.556, 7.145, -5.647], [-8.812, 7.997, -5.649], [-2.523, 6.228, -4.414], [-2.516, 2.665, -4.411], [-1.259, 5.34, -4.413], [-6.295, 5.34, -4.411], [-5.037, 6.23, -4.409], [-1.256, 1.778, -4.414], [-3.78, 5.34, -4.411], [-6.286, 8.908, -4.408], [-7.546, 6.234, -4.397], [-7.554, 9.782, -4.406], [0.002, 2.669, -4.407], [1.255, 1.78, -4.392], [-7.553, 7.121, -3.147], [-6.294, 8.011, -3.147], [-2.518, 7.121, -3.147], [-3.777, 4.451, -3.147], [-5.036, 7.121, -3.147], [-3.777, 8.011, -3.147], [-2.518, 3.561, -3.147], [-1.259, 4.451, -3.147], [-7.553, 10.682, -3.147], [-8.812, 8.011, -3.147], [0.0, 3.561, -3.147], [-1.259, 0.89, -3.147], [-6.294, 8.902, -1.888], [-7.553, 6.231, -1.888], [-3.777, 5.341, -1.888], [-2.518, 6.231, -1.888], [-6.294, 5.341, -1.888], [-5.036, 6.231, -1.888], [-1.259, 5.341, -1.888], [-2.518, 2.67, -1.888], [-8.812, 8.902, -1.888], [-7.553, 9.792, -1.888], [-1.259, 1.78, -1.888], [0.0, 2.67, -1.888], [-7.553, 7.121, -0.629], [-6.294, 8.011, -0.629], [-2.518, 7.121, -0.629], [-3.777, 4.451, -0.629], [-5.036, 7.121, -0.629], [-3.777, 8.011, -0.629], [-2.518, 3.561, -0.629], [-1.259, 4.451, -0.629], [-7.553, 10.682, -0.629], [-8.812, 8.011, -0.629], [0.0, 3.561, -0.629], [1.259, 4.451, -0.629], [-6.294, 8.902, 0.629], [-7.553, 6.231, 0.629], [-3.777, 5.341, 0.629], [-2.518, 6.231, 0.629], [-6.294, 5.341, 0.629], [-5.036, 6.231, 0.629], [-1.259, 5.341, 0.629], [-2.518, 2.67, 0.629], [-8.812, 8.902, 0.629], [-7.553, 9.792, 0.629], [-1.259, 1.78, 0.629], [0.0, 2.67, 0.629], [-7.553, 7.121, 1.888], [-6.294, 8.011, 1.888], [-2.518, 7.121, 1.888], [-3.777, 4.451, 1.888], [-5.036, 7.121, 1.888], [-3.777, 8.011, 1.888], [-2.518, 3.561, 1.888], [-1.259, 4.451, 1.888], [-7.553, 10.682, 1.888], [-8.812, 8.011, 1.888], [0.0, 3.561, 1.888], [1.259, 4.451, 1.888], [-6.294, 8.902, 3.147], [-7.553, 6.231, 3.147], [-3.777, 5.341, 3.147], [-2.518, 6.231, 3.147], [-6.294, 5.341, 3.147], [-5.036, 6.231, 3.147], [-1.259, 5.341, 3.147], [-2.518, 2.67, 3.147], [-8.812, 8.902, 3.147], [-7.553, 9.792, 3.147], [-1.259, 1.78, 3.147], [0.0, 2.67, 3.147], [-3.774, 4.453, 4.394], [-2.522, 3.562, 4.408], [-5.04, 7.118, 4.397], [-1.261, 4.45, 4.412], [-7.556, 7.122, 4.408], [-3.783, 8.006, 4.408], [-5.034, 3.57, 4.405], [-8.812, 8.014, 4.412], [0.004, 3.57, 4.409], [-6.294, 8.007, 4.408], [-10.066, 7.12, 4.415], [-1.252, 0.894, 4.413], [-3.777, 5.362, 5.647], [-5.036, 6.21, 5.648], [-2.523, 6.233, 5.665], [-1.266, 5.353, 5.669], [-7.548, 6.217, 5.671], [-2.522, 2.675, 5.682], [-6.293, 5.342, 5.666], [0.003, 2.679, 5.69], [-6.292, 8.898, 5.678], [-7.553, 9.764, 5.693], [-8.81, 8.909, 5.688], [-1.255, 1.823, 5.681], [-3.779, 4.465, 6.854], [1.263, 4.435, 6.859], [-0.002, 0.054, 6.868], [-8.817, 7.965, 6.883], [-5.031, 7.101, 6.867], [0.014, 3.626, 6.889], [-7.554, 7.137, 6.914], [-1.265, 4.432, 6.933], [-2.557, 3.604, 6.918], [-6.264, 7.96, 6.92], [-5.021, 3.623, 6.918], [-3.795, 7.965, 6.918], [-7.562, 5.487, 8.334], [-1.396, 6.031, 8.34], [1.74, 3.939, 8.774], [-4.559, 5.673, 8.77], [-1.17, 3.201, 9.036], [-7.812, 8.286, 9.034], [-1.544, 6.3, 11.444], [-4.95, 8.739, 11.457], [1.782, 3.968, 11.589], [-1.169, 3.372, 12.22], [-4.507, 5.739, 12.107], [-7.851, 8.114, 12.223], [0.524, 2.182, 13.839], [-2.844, 4.566, 13.788], [-6.171, 6.922, 13.793], [0.101, 5.141, 14.514], [-3.249, 7.522, 14.439], [-6.606, 9.9, 14.513], [0.524, 2.178, 16.944], [-2.827, 4.56, 16.869], [-6.191, 6.921, 16.871], [0.118, 5.134, 17.595], [-3.25, 7.519, 17.545], [-6.626, 9.9, 17.591], [1.782, 3.961, 19.276], [-1.557, 6.329, 19.163], [-4.946, 8.708, 19.16]]}}], "run_times": ["structure search with the learned potential PET-MAD (180 atoms): 1,568 s on 16 vCPUs (AMD EPYC).", "r²SCAN relaxation in our DFT code (180 atoms): 494 s on 16 vCPUs (AMD EPYC).", "r²SCAN single point in our DFT code (180 atoms): 150 s on 16 vCPUs (AMD EPYC)."]}